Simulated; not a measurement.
{"formula": "V5SSe3", "space_group": "I4/m", "property": "random alloy", "of": {"alloy": "V5(S1-xSex)4", "x": 0.75}, "method": {"name": "r²SCAN on a special quasirandom cell of 54 atoms, at 0 K and without the entropy of mixing", "program": "The DFT code, and icet 4.0 for the arrangement", "known_error": "We have no test on such alloys, and in our tests on eight alloys of two metals, the mixing energy missed the measured or fitted one by 17 meV per atom on average, and by 48 in Cu–Au."}, "notes": ["In our tests on metals, r²SCAN made strong magnets' moments 14% too large on average, and gave moments to many that have no magnetic order, which can also shift a mixing energy.", "Without a U, r²SCAN's gap in a compound with moments on an open d shell can be several times too narrow, or missing.", "The distances are means over each shared site's 6 nearest atoms in the structure that is given, and leave out any bond that the cell has formed since.", "The formation energy is relative to bcc V, orthorhombic S₈ and trigonal Se."], "caution": "Some of these results are doubtful; see the notes after them.", "structure": {"cell": {"a": 9.25, "c": 3.764}, "sites": [["V", "2a", 0, 0, 0], ["V", "8h", 0.3175, 0.3928, 0], [{"S": 0.25, "Se": 0.75}, "8h", 0.0692, 0.2664, 0]], "relaxed_in": "r²SCAN", "starting_structure": "one between the relaxed V5S4 and V5Se4, both begun in the structure of V5S4, which is a measured one from the Crystallography Open Database"}, "values": {"mixing_energy_meV_per_atom": 8.8, "interaction_parameter_eV_per_shared_site": 0.105, "formation_energy_eV_per_atom": -0.92, "net_spin_moment_μB_per_atom": 0.0, "mean_sizes_of_spin_moments_in_atomic_spheres_μB": {"V": 1.87}, "density_g_per_cm3": 5.41, "volume_Å3_per_atom": 17.85, "volume_above_vegards_law_percent": 2.4, "mean_lengths_of_the_given_structures_bonds_Å": {"V–S": 2.52, "V–Se": 2.62}}, "ground_state": {"method": "r²SCAN", "program": "dft", "energy_above_hull_meV_per_atom": 80}, "notes_on_the_results": {"notes": ["Those differ slightly, which adds to the error of any difference between the runs, and can by itself fail a check.", "The cell didn't keep the structure that is given, since the atoms of one kind of site moved 0.16 Å together, so its values are those of a distorted form.", "Among measured and predicted phases the hull is of VSe (P6_3/mmc), VS (P6_3/mmc) and V, and lies 71 meV per atom below the end members in this structure, from which the mixing energy is taken.", "The mixing energy takes the end members on the cell's own k-points, and would be 8.8 meV per atom with them on their usual meshes. In our tests on small cells of metals, the k-points left errors of up to 4 meV per atom in the mixing energy.", "The cell's spins were started in the antiferromagnetic order that was found for V5Se4. No other start was tried, so a lower state may exist, and a real alloy's spins may be disordered. The mixing energy is taken from each end member's own lowest state, which for V5S4 is antiferromagnetic.", "The structure is the supercell's average, in V5S4's symmetry, and the atoms lie up to 0.23 Å from its sites. A learned potential took the relaxation's first steps, and DFT finished it."]}, "run_times": {"this_property": ["r²SCAN single point, 5 runs (9 atoms): from 8 s (375 k-points, light settings) to 23 s (375 k-points, spin-polarised, light settings) on 4 vCPUs (AMD EPYC), summing to 67 s.", "r²SCAN single point, 10 runs (spin-polarised): from 6 s (18 atoms, 162 k-points, light settings) to 24 s (18 atoms, 192 k-points, light settings) on 16 vCPUs (AMD EPYC), summing to 2.4 min.", "r²SCAN relaxation, 5 runs (spin-polarised): from 14 s (18 atoms, 144 k-points, 7 steps) to 21 s (9 atoms, 324 k-points, 8 steps) on 16 vCPUs, summing to 90 s.", "r²SCAN single point, 6 runs (spin-polarised, light settings): from 15 s (9 atoms, 360 k-points) to 14 min (18 atoms, 324 k-points) on 16 vCPUs, summing to 17 min.", "r²SCAN single point, 7 runs (9 atoms, spin-polarised): from 18 s (81 k-points) to 58 s (320 k-points, light settings) on 4 vCPUs (AMD EPYC), summing to 5.0 min.", "r²SCAN single point with band energies (18 atoms, 324 k-points, bands at 125 k-points, spin-polarised): 41 s on 16 vCPUs (Intel Xeon).", "The learned potential PET-OMat, first guess at the structure, which DFT may not use (9 atoms): 8 s on 4 vCPUs (Intel Xeon).", "r²SCAN relaxation, 14 runs (spin-polarised): from 12 s (9 atoms, 320 k-points, 3 steps) to 4.2 min (54 atoms, 48 k-points, 3 steps) on 16 vCPUs (AMD EPYC), summing to 9.9 min.", "r²SCAN single point, 6 runs (9 atoms, light settings): from 9 s (324 k-points) to 15 s (320 k-points, spin-polarised) on 4 vCPUs (AMD EPYC), summing to 83 s.", "r²SCAN single point, 28 runs (spin-polarised): from 7 s (9 atoms, 320 k-points, light settings) to 5.3 min (54 atoms, 96 k-points) on 16 vCPUs (AMD EPYC), summing to 14 min.", "r²SCAN single point with band energies, 2 runs (18 atoms, 324 k-points, spin-polarised): 38 s (bands at 30 k-points) and 82 s (bands at 205 k-points) on 16 vCPUs (AMD EPYC).", "The learned potential PET-OMat, relaxations of the shaken end members, with the choice of their supercell (54 atoms): 22 s on 4 vCPUs (Intel Xeon).", "icet and the learned potential PET-OMat, search for a special quasirandom structure, and its relaxation to start DFT from (54 atoms): 40 s on 4 vCPUs (Intel Xeon).", "r²SCAN relaxation, unconverged (54 atoms, 48 k-points, spin-polarised, 6 steps): 11 min on 16 vCPUs (AMD EPYC).", "Together these used 16 vCPU-hours.", "Its runs, timed or not, include those on its pure end members."]}}